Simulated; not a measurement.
{"material": "MgS₀.₁₂₅Se₀.₈₁₂₅Te₀.₀₆₂₅/InP on InP(110)", "family": "junctions between semiconductors of different families", "design": {"substrate": "InP", "face": "110", "first": "MgS0.125Se0.8125Te0.0625", "second": "InP"}, "junction": "MgS₀.₁₂₅Se₀.₈₁₂₅Te₀.₀₆₂₅/InP on InP(110)", "substrate": "InP", "face": "110", "method": "VASP. Each layer is strained to the substrate's lattice and relaxed in r²SCAN+rVV10. Its band edges are HSE06's, plus the shift that spin–orbit coupling gives the valence edge in r²SCAN. A superlattice of the two, relaxed in r²SCAN, lines them up. An alloy's conduction edge is the centre of its lowest unfolded valley. Its valence edge comes from the centre of its cell's three top levels, split again by the standard three-band formula, with its parents' calculated splitting under this strain and the cell's own strength of spin–orbit coupling.", "check_against_measurements": {"summary": "Against 14 measured junctions between families, the barrier for holes missed by 0.38 eV on average and by up to 0.75. Ten have germanium or its tin alloy as one side, six of them from one laboratory, and all ten steps came out too large in size. Only two join a III–V to a II–VI, and both came out about 0.2 eV too small. The other two, with silicon and copper chloride, came out 0.6 eV too small, and silicon-rich layers were left out of these rules after that was seen. Ten were measured on (001), where the offset depends on the interface's make-up, and all were calculated on (110). Barriers for electrons missed by 0.34 on average, their changes were no better than predicting none, and the gaps weren't scored.", "properties": {"barrier for holes": {"bar": "missed, with values 0.38 eV off on average against a bar of 0.34, though its error in a change is 0.17 where predicting no change has 0.49", "least_change_taken_as_resolved": "0.65 eV"}}, "failed": {"barrier for electrons": "an error in a change of 0.34 eV, against a bar of 0.17 and 0.33 for predicting no change"}}, "limits": "The atoms are at rest and the interfaces abrupt. Each layer is taken as coherent and uniform, whether or not it could be grown so. This method's gaps are mostly too small, by up to about 0.3 eV in cubic III–V compounds, 0.5 in cubic II–VI ones and 0.9 in ZnO, so it can close a narrow gap that is really open. Real interfaces between families mix and dope each other, which is left out. Against the centre of the top levels in cells of 256 atoms, in r²SCAN without spin–orbit coupling, an alloy's valence edge was mostly within 0.04 eV, but up to 0.12 too low in alloys of very unlike anions, whose highest, partly localised level lay up to 0.18 above it. The small cell also mixes the valleys, so the conduction edge can lie 0.3 eV above the cell's lowest level, and is then uncertain by about 0.1.", "definition": "A barrier is the step in energy that a carrier meets in passing from the first layer into the second, as the mean of the superlattice's two interfaces. For electrons it is the second layer's conduction edge less the first's, and for holes the first layer's valence edge less the second's.", "barriers_eV": {"HSE06": {"electrons": -0.749, "holes": -1.182}, "HSE06 with spin–orbit coupling": {"electrons": -0.749, "holes": -1.066}}, "alignment_as_calculated": "of type I, with both carriers in the second layer", "first_layer": {"material": "MgS0.125Se0.8125Te0.0625", "cell": "one special quasirandom structure of 32 atoms", "unstrained_a_by_Vegards_law_A": 5.93, "mean_strain_in_plane_percent": -0.76, "strain_along_growth_axis_percent": 0.7, "mean_tensile_stress_in_plane_GPa": -0.6, "mean_bond_lengths_A": {"Mg–S": 2.474, "Mg–Se": 2.563, "Mg–Te": 2.724}, "band_gap_eV": {"HSE06": 3.342, "HSE06 with spin–orbit coupling": 3.199}, "HSE06_valleys_above_conduction_edge_eV": {"Γ": [0.0], "X": [0.61, 0.61, 0.58], "Δ": [0.79, 0.78, 0.77], "L": [1.63, 1.63, 1.56, 1.55]}, "splitting_of_top_two_valence_bands_from_its_parents_under_this_strain_eV": 0.048, "small_cells_own_highest_level_above_the_valence_edge_eV": 0.046, "structure_before_relaxing": {"cell_A": [[8.323, 0.0, 0.0], [0.0, 11.77, 0.0], [0.0, 0.0, 8.425]], "symbols": ["Mg", "S", "Mg", "S", "Mg", "Se", "Mg", "Se", "Mg", "Se", "Mg", "Te", "Mg", "Se", "Mg", "Se", "Mg", "Se", "Mg", "Se", "Mg", "Se", "Mg", "Se", "Mg", "Se", "Mg", "Se", "Mg", "Se", "Mg", "Se"], "positions_A": [[0.0, 0.0, 1.053], [0.0, 1.471, 3.159], [2.081, 2.942, 3.159], [2.081, 4.414, 1.053], [0.0, 0.0, 5.265], [0.0, 1.471, 7.372], [2.081, 2.942, 7.372], [2.081, 4.414, 5.265], [0.0, 5.885, 1.053], [0.0, 7.356, 3.159], [2.081, 8.828, 3.159], [2.081, 10.299, 1.053], [0.0, 5.885, 5.265], [0.0, 7.356, 7.372], [2.081, 8.828, 7.372], [2.081, 10.299, 5.265], [4.161, 0.0, 1.053], [4.161, 1.471, 3.159], [6.242, 2.942, 3.159], [6.242, 4.414, 1.053], [4.161, 0.0, 5.265], [4.161, 1.471, 7.372], [6.242, 2.942, 7.372], [6.242, 4.414, 5.265], [4.161, 5.885, 1.053], [4.161, 7.356, 3.159], [6.242, 8.828, 3.159], [6.242, 10.299, 1.053], [4.161, 5.885, 5.265], [4.161, 7.356, 7.372], [6.242, 8.828, 7.372], [6.242, 10.299, 5.265]]}, "structure_after_relaxing": {"cell_A": [[8.323, 0.0, 0.0], [0.0, 11.77, 0.0], [0.0, 0.0, 8.445]], "symbols": ["Mg", "S", "Mg", "S", "Mg", "Se", "Mg", "Se", "Mg", "Se", "Mg", "Te", "Mg", "Se", "Mg", "Se", "Mg", "Se", "Mg", "Se", "Mg", "Se", "Mg", "Se", "Mg", "Se", "Mg", "Se", "Mg", "Se", "Mg", "Se"], "positions_A": [[-0.111, 0.184, 1.125], [-0.005, 1.53, 3.182], [2.023, 2.949, 3.106], [2.075, 4.376, 1.07], [0.003, 0.09, 5.21], [-0.006, 1.512, 7.373], [2.074, 3.006, 7.455], [2.074, 4.372, 5.266], [0.068, 5.813, 1.047], [-0.019, 7.284, 3.159], [2.08, 8.725, 3.279], [2.064, 10.312, 1.066], [-0.002, 5.859, 5.277], [-0.023, 7.288, 7.389], [2.072, 8.734, 7.286], [2.065, 10.316, 5.275], [4.273, 0.126, 1.066], [4.169, 1.528, 3.192], [6.303, 2.939, 3.17], [6.252, 4.392, 1.063], [4.161, 0.025, 5.282], [4.162, 1.521, 7.376], [6.242, 2.991, 7.374], [6.249, 4.394, 5.259], [4.1, 5.804, 1.065], [4.182, 7.288, 3.166], [6.243, 8.827, 3.159], [6.259, 10.308, 1.06], [4.164, 5.852, 5.277], [4.178, 7.287, 7.396], [6.243, 8.835, 7.389], [6.26, 10.311, 5.266]]}}, "second_layer": {"material": "InP", "cell": "four atoms", "unstrained_a_by_Vegards_law_A": 5.885, "mean_strain_in_plane_percent": 0.0, "strain_along_growth_axis_percent": -0.0, "mean_tensile_stress_in_plane_GPa": -0.0, "mean_bond_lengths_A": {"In–P": 2.548}, "band_gap_eV": {"HSE06": 1.411, "HSE06 with spin–orbit coupling": 1.384}, "HSE06_valleys_above_conduction_edge_eV": {"Γ": [0.0], "L": [0.81, 0.81, 0.81, 0.81], "X": [0.97, 0.97, 0.97], "Δ": [1.04, 1.04, 1.04]}, "r2SCAN_splitting_of_top_two_valence_bands_eV": 0.0, "structure_before_relaxing": {"cell_A": [[4.161, 0.0, 0.0], [0.0, 5.885, 0.0], [0.0, 0.0, 4.161]], "symbols": ["In", "P", "In", "P"], "positions_A": [[0.0, 0.0, 1.04], [0.0, 1.471, 3.121], [2.081, 2.942, 3.121], [2.081, 4.414, 1.04]]}, "structure_after_relaxing": {"cell_A": [[4.161, 0.0, 0.0], [0.0, 5.885, 0.0], [0.0, 0.0, 4.161]], "symbols": ["In", "P", "In", "P"], "positions_A": [[0.0, 0.0, 1.04], [0.0, 1.471, 3.121], [2.081, 2.942, 3.121], [2.081, 4.414, 1.04]]}}, "superlattice_before_relaxing": {"cell_A": [[8.323, 0.0, 0.0], [0.0, 11.77, 0.0], [0.0, 0.0, 33.536]], "symbols": ["Mg", "S", "Mg", "S", "Mg", "Se", "Mg", "Se", "Mg", "Se", "Mg", "Te", "Mg", "Se", "Mg", "Se", "Mg", "Se", "Mg", "Se", "Mg", "Se", "Mg", "Se", "Mg", "Se", "Mg", "Se", "Mg", "Se", "Mg", "Se", "Mg", "S", "Mg", "S", "Mg", "Se", "Mg", "Se", "Mg", "Se", "Mg", "Te", "Mg", "Se", "Mg", "Se", "Mg", "Se", "Mg", "Se", "Mg", "Se", "Mg", "Se", "Mg", "Se", "Mg", "Se", "Mg", "Se", "Mg", "Se", "In", "P", "In", "P", "In", "P", "In", "P", "In", "P", "In", "P", "In", "P", "In", "P", "In", "P", "In", "P", "In", "P", "In", "P", "In", "P", "In", "P", "In", "P", "In", "P", "In", "P", "In", "P", "In", "P", "In", "P", "In", "P", "In", "P", "In", "P", "In", "P", "In", "P", "In", "P", "In", "P", "In", "P", "In", "P", "In", "P", "In", "P", "In", "P"], "positions_A": [[8.212, 0.184, 1.125], [8.318, 1.53, 3.182], [2.023, 2.949, 3.106], [2.075, 4.376, 1.07], [0.003, 0.09, 5.21], [8.316, 1.512, 7.373], [2.074, 3.006, 7.455], [2.074, 4.372, 5.266], [0.068, 5.813, 1.047], [8.303, 7.284, 3.159], [2.08, 8.725, 3.279], [2.064, 10.312, 1.066], [8.321, 5.859, 5.277], [8.3, 7.288, 7.389], [2.072, 8.734, 7.286], [2.065, 10.316, 5.275], [4.273, 0.126, 1.066], [4.169, 1.528, 3.192], [6.303, 2.939, 3.17], [6.252, 4.392, 1.063], [4.161, 0.025, 5.282], [4.162, 1.521, 7.376], [6.242, 2.991, 7.374], [6.249, 4.394, 5.259], [4.1, 5.804, 1.065], [4.182, 7.288, 3.166], [6.243, 8.827, 3.159], [6.259, 10.308, 1.06], [4.164, 5.852, 5.277], [4.178, 7.287, 7.396], [6.243, 8.835, 7.389], [6.26, 10.311, 5.266], [8.212, 0.184, 9.57], [8.318, 1.53, 11.628], [2.023, 2.949, 11.552], [2.075, 4.376, 9.516], [0.003, 0.09, 13.655], [8.316, 1.512, 15.819], [2.074, 3.006, 15.9], [2.074, 4.372, 13.712], [0.068, 5.813, 9.492], [8.303, 7.284, 11.604], [2.08, 8.725, 11.725], [2.064, 10.312, 9.511], [8.321, 5.859, 13.723], [8.3, 7.288, 15.834], [2.072, 8.734, 15.732], [2.065, 10.316, 13.72], [4.273, 0.126, 9.512], [4.169, 1.528, 11.638], [6.303, 2.939, 11.615], [6.252, 4.392, 9.509], [4.161, 0.025, 13.728], [4.162, 1.521, 15.821], [6.242, 2.991, 15.819], [6.249, 4.394, 13.704], [4.1, 5.804, 9.511], [4.182, 7.288, 11.611], [6.243, 8.827, 11.604], [6.259, 10.308, 9.505], [4.164, 5.852, 13.723], [4.178, 7.287, 15.842], [6.243, 8.835, 15.834], [6.26, 10.311, 13.712], [0.0, 0.0, 17.931], [0.0, 1.471, 20.012], [2.081, 2.942, 20.012], [2.081, 4.414, 17.931], [0.0, 0.0, 22.092], [0.0, 1.471, 24.173], [2.081, 2.942, 24.173], [2.081, 4.414, 22.092], [0.0, 0.0, 26.254], [0.0, 1.471, 28.334], [2.081, 2.942, 28.334], [2.081, 4.414, 26.254], [0.0, 0.0, 30.415], [0.0, 1.471, 32.496], [2.081, 2.942, 32.496], [2.081, 4.414, 30.415], [0.0, 5.885, 17.931], [0.0, 7.356, 20.012], [2.081, 8.828, 20.012], [2.081, 10.299, 17.931], [0.0, 5.885, 22.092], [0.0, 7.356, 24.173], [2.081, 8.828, 24.173], [2.081, 10.299, 22.092], [0.0, 5.885, 26.254], [0.0, 7.356, 28.334], [2.081, 8.828, 28.334], [2.081, 10.299, 26.254], [0.0, 5.885, 30.415], [0.0, 7.356, 32.496], [2.081, 8.828, 32.496], [2.081, 10.299, 30.415], [4.161, 0.0, 17.931], [4.161, 1.471, 20.012], [6.242, 2.942, 20.012], [6.242, 4.414, 17.931], [4.161, 0.0, 22.092], [4.161, 1.471, 24.173], [6.242, 2.942, 24.173], [6.242, 4.414, 22.092], [4.161, 0.0, 26.254], [4.161, 1.471, 28.334], [6.242, 2.942, 28.334], [6.242, 4.414, 26.254], [4.161, 0.0, 30.415], [4.161, 1.471, 32.496], [6.242, 2.942, 32.496], [6.242, 4.414, 30.415], [4.161, 5.885, 17.931], [4.161, 7.356, 20.012], [6.242, 8.828, 20.012], [6.242, 10.299, 17.931], [4.161, 5.885, 22.092], [4.161, 7.356, 24.173], [6.242, 8.828, 24.173], [6.242, 10.299, 22.092], [4.161, 5.885, 26.254], [4.161, 7.356, 28.334], [6.242, 8.828, 28.334], [6.242, 10.299, 26.254], [4.161, 5.885, 30.415], [4.161, 7.356, 32.496], [6.242, 8.828, 32.496], [6.242, 10.299, 30.415]]}, "superlattice_after_relaxing": {"cell_A": [[8.323, 0.0, 0.0], [0.0, 11.77, 0.0], [0.0, 0.0, 33.536]], "symbols": ["Mg", "S", "Mg", "S", "Mg", "Se", "Mg", "Se", "Mg", "Se", "Mg", "Te", "Mg", "Se", "Mg", "Se", "Mg", "Se", "Mg", "Se", "Mg", "Se", "Mg", "Se", "Mg", "Se", "Mg", "Se", "Mg", "Se", "Mg", "Se", "Mg", "S", "Mg", "S", "Mg", "Se", "Mg", "Se", "Mg", "Se", "Mg", "Te", "Mg", "Se", "Mg", "Se", "Mg", "Se", "Mg", "Se", "Mg", "Se", "Mg", "Se", "Mg", "Se", "Mg", "Se", "Mg", "Se", "Mg", "Se", "In", "P", "In", "P", "In", "P", "In", "P", "In", "P", "In", "P", "In", "P", "In", "P", "In", "P", "In", "P", "In", "P", "In", "P", "In", "P", "In", "P", "In", "P", "In", "P", "In", "P", "In", "P", "In", "P", "In", "P", "In", "P", "In", "P", "In", "P", "In", "P", "In", "P", "In", "P", "In", "P", "In", "P", "In", "P", "In", "P", "In", "P", "In", "P"], "positions_A": [[8.205, 0.177, 1.146], [8.318, 1.491, 3.221], [2.019, 2.909, 3.122], [2.07, 4.354, 1.1], [0.0, 0.045, 5.232], [8.322, 1.474, 7.383], [2.075, 2.973, 7.451], [2.072, 4.337, 5.271], [0.074, 5.823, 1.04], [8.306, 7.244, 3.188], [2.082, 8.673, 3.309], [2.068, 10.306, 1.121], [8.318, 5.817, 5.295], [8.307, 7.259, 7.398], [2.077, 8.711, 7.294], [2.067, 10.284, 5.282], [4.283, 0.121, 1.063], [4.165, 1.49, 3.214], [6.303, 2.887, 3.193], [6.252, 4.38, 1.092], [4.163, -0.014, 5.293], [4.161, 1.485, 7.382], [6.247, 2.944, 7.389], [6.251, 4.35, 5.274], [4.088, 5.804, 1.056], [4.178, 7.243, 3.193], [6.241, 8.763, 3.193], [6.259, 10.275, 1.115], [4.166, 5.801, 5.291], [4.178, 7.256, 7.399], [6.248, 8.797, 7.391], [6.258, 10.274, 5.276], [8.217, 0.132, 9.563], [8.318, 1.498, 11.603], [2.018, 2.92, 11.517], [2.071, 4.354, 9.498], [0.003, 0.031, 13.599], [8.325, 1.432, 15.767], [2.076, 2.948, 15.829], [2.07, 4.332, 13.663], [0.065, 5.789, 9.504], [8.305, 7.246, 11.619], [2.082, 8.682, 11.749], [2.066, 10.265, 9.532], [8.319, 5.815, 13.73], [8.32, 7.338, 15.799], [2.078, 8.845, 15.85], [2.065, 10.282, 13.731], [4.269, 0.078, 9.506], [4.164, 1.499, 11.62], [6.303, 2.902, 11.624], [6.252, 4.361, 9.518], [4.162, -0.031, 13.683], [4.158, 1.437, 15.796], [6.245, 2.932, 15.86], [6.252, 4.336, 13.73], [4.097, 5.772, 9.51], [4.179, 7.243, 11.615], [6.242, 8.771, 11.58], [6.258, 10.268, 9.497], [4.164, 5.794, 13.715], [4.164, 7.335, 15.78], [6.245, 8.862, 15.806], [6.26, 10.277, 13.651], [0.001, -0.055, 18.013], [0.0, 1.528, 19.998], [2.08, 3.006, 19.981], [2.081, 4.414, 17.861], [-0.0, 0.053, 22.085], [-0.0, 1.522, 24.172], [2.08, 2.995, 24.173], [2.08, 4.459, 22.083], [-0.0, 0.052, 26.258], [0.001, 1.502, 28.359], [2.08, 2.983, 28.352], [2.08, 4.458, 26.266], [0.001, 0.056, 30.474], [-0.012, 1.511, 32.569], [2.076, 2.931, 32.442], [2.08, 4.477, 30.427], [-0.001, 5.836, 18.031], [-0.0, 7.417, 20.012], [2.08, 8.891, 19.988], [2.082, 10.294, 17.878], [-0.0, 5.934, 22.088], [-0.001, 7.403, 24.17], [2.08, 8.874, 24.158], [2.08, 10.348, 22.08], [-0.001, 5.933, 26.254], [0.001, 7.414, 28.33], [2.08, 8.888, 28.307], [2.08, 10.353, 26.23], [-0.003, 5.947, 30.414], [-0.0, 7.306, 32.551], [2.08, 8.719, 32.33], [2.082, 10.35, 30.394], [4.161, -0.053, 18.029], [4.161, 1.53, 20.009], [6.242, 3.004, 19.985], [6.241, 4.414, 17.874], [4.161, 0.051, 22.09], [4.161, 1.523, 24.171], [6.242, 2.993, 24.162], [6.242, 4.461, 22.079], [4.161, 0.051, 26.252], [4.16, 1.505, 28.346], [6.242, 2.976, 28.318], [6.242, 4.459, 26.246], [4.16, 0.06, 30.455], [4.171, 1.519, 32.54], [6.245, 2.939, 32.359], [6.241, 4.486, 30.367], [4.162, 5.84, 18.022], [4.161, 7.417, 20.008], [6.242, 8.891, 19.981], [6.241, 10.293, 17.861], [4.161, 5.934, 22.087], [4.161, 7.402, 24.171], [6.242, 8.877, 24.169], [6.242, 10.346, 22.082], [4.161, 5.933, 26.257], [4.16, 7.413, 28.334], [6.242, 8.887, 28.344], [6.242, 10.35, 26.255], [4.163, 5.95, 30.424], [4.161, 7.304, 32.569], [6.243, 8.745, 32.425], [6.24, 10.346, 30.448]]}, "run_times": ["r²SCAN+rVV10 relaxation of a strained layer in VASP, 2 runs (4 to 32 atoms): 53 to 3,244 s each on 16 vCPUs (AMD EPYC, Intel Xeon).", "r²SCAN and HSE06 levels of a strained layer in VASP, 2 runs (4 to 32 atoms): 90 to 1,241 s each on 16 vCPUs (AMD EPYC, Intel Xeon).", "r²SCAN levels of a strained layer, without and with spin–orbit coupling, in VASP, 2 runs (4 to 32 atoms): 52 to 543 s each on 16 vCPUs (Intel Xeon).", "r²SCAN relaxation of the superlattice in VASP (128 atoms): 3,671 s on 60 vCPUs (AMD EPYC)."]}